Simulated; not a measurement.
{"formula": "Cu3In2(PO4)4", "space_group": "P2_1/c", "property": "Bader charges", "method": {"name": "r²SCAN+U (U = 3 eV on Cu), with Bader's analysis of the density", "program": "our DFT code", "known_error": "In our tests on over 100 crystals, our DFT code's and VASP's mean charges of an element differed by 0.01 e in the median, and by about 0.3 e at most, in perchlorates, where our DFT code's match a calculation with all the electrons."}, "notes": ["Sites are numbered by element in the order of the structure's list, and are given only where an element's atoms differ by 0.05 e or more.", "A Bader charge is not an oxidation state: in a salt it's usually smaller, and in an alloy it also counts how the atoms share the space.", "Our own script averages the atoms' charges, and gives any maximum of the density on a bond between two like atoms of a non-metal or metalloid to those atoms.", "The remaining notes are on the crystal's structure and ground state.", "In our tests on ten oxides and oxychlorides of divalent Cu, the gap in r²SCAN with a U missed measured ones by 0.4 eV on average, and was from 1.0 too narrow to 0.4 too wide.", "r²SCAN+U can choose the wrong magnetic order, or give one to a crystal that really has none."], "values": {"mean_charges_e": {"Cu": 1.32, "In": 2.13, "P": 3.87, "O": -1.48}, "charges_of_unlike_sites_e": {"Cu1": 1.35, "Cu2": 1.3, "O1": -1.51, "O2": -1.47, "O3": -1.5, "O4": -1.46, "O5": -1.52, "O6": -1.45, "O7": -1.49, "O8": -1.46}, "mean_basin_volumes_Å3": {"Cu": 10.0, "In": 11.4, "P": 2.8, "O": 14.4}}, "structure": {"cell": {"a": 8.927, "b": 8.843, "c": 7.885, "beta": 107.99}, "sites": [["Cu", "2a", 0, 0, 0], ["Cu", "4e", 0.4062, 0.1281, 0.3901], ["In", "4e", 0.2446, 0.5006, 0.2471], ["P", "4e", 0.087, 0.1884, 0.3567], ["P", "4e", 0.4006, 0.6622, 0.6596], ["O", "4e", 0.061, 0.6397, 0.1037], ["O", "4e", 0.0874, 0.1357, 0.8428], ["O", "4e", 0.112, 0.126, 0.1881], ["O", "4e", 0.2381, 0.1342, 0.5088], ["O", "4e", 0.2663, 0.61, 0.5014], ["O", "4e", 0.4041, 0.6627, 0.1905], ["O", "4e", 0.4058, 0.5843, 0.834], ["O", "4e", 0.4376, 0.1467, 0.8809]], "relaxed_in": "r²SCAN+U (U = 3 eV on Cu)", "starting_structure": "a measured one from the Crystallography Open Database"}, "ground_state": {"method": "r²SCAN+U", "program": "our DFT code", "energy_above_hull_meV_per_atom": 2, "magnetic_order": "antiferromagnetic"}, "run_times": {"this_property": ["Our DFT code, r²SCAN+U single point with Bader charges (50 atoms, 72 k-points, spin-polarised): 2.7 min on 16 vCPUs (AMD EPYC)."]}}